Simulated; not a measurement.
{"formula": "LaYCu2As4", "space_group": "P4mm", "property": "plasma frequency and Fermi velocity", "method": {"name": "r²SCAN", "program": "The DFT code and BoltzTraP2 26.3.1", "known_error": "In our tests on 28 metals, its plasma frequencies missed the measured ones by 13% in the median and were mostly too high, most of all in the magnets Fe and FeSn, at 1.7 and 2.6 times the measured."}, "notes": ["BoltzTraP2 interpolated the bands from 5661 irreducible k-points. The sums over the Fermi surface are at 300 K, without spin–orbit coupling. The plasma frequency is Drude's, unscreened. All electrons are taken to have one mean free path λ, which isn't calculated. Correlations that make electrons heavier are left out."], "values": {"plasma_frequency_eV": 5.22, "rms_fermi_velocity_1e5_m_per_s": 10.6, "resistivity_times_mean_free_path_1e-16_ohm_m2": 21.3, "lowest_plasma_frequency_eV": 0.99, "highest_plasma_frequency_eV": 6.35, "resistivity_times_mean_free_path_along_best_axis_1e-16_ohm_m2": 14.4, "resistivity_times_mean_free_path_along_worst_axis_1e-16_ohm_m2": 431}, "structure": {"cell": {"a": 3.945, "c": 10.17}, "sites": [["La", "1a", 0, 0, 0], ["Y", "1b", 0.5, 0.5, 0.4756], ["Cu", "2c", 0.5, 0, 0.7286], ["As", "1a", 0, 0, 0.5787], ["As", "1b", 0.5, 0.5, 0.8768], ["As", "2c", 0.5, 0, 0.2467]], "relaxed_in": "r²SCAN", "starting_structure": "a calculated one from the Open Quantum Materials Database"}, "ground_state": {"method": "r²SCAN", "program": "dft", "energy_above_hull_meV_per_atom": 7, "magnetic_order": "none"}, "notes_on_the_results": {"notes": ["The plasma frequency is 6.35 eV in the ab plane and 0.99 along c, with a root mean square of 5.22. On their own k-mesh, these sums have 0.18 states per eV and atom at the Fermi level.", "The resistivity times λ is 14.4 × 10⁻¹⁶ Ω m² in the ab plane and 431 along c, with a harmonic mean of 21.3."]}, "run_times": {"this_property": ["r²SCAN single point with band energies, 2 runs (8 atoms, 294 k-points): 21 s (bands at 56 k-points) and 30 s (bands at 140 k-points) on 4 vCPUs (AMD EPYC).", "r²SCAN single point with band energies, 13 runs (8 atoms, 294 k-points): from 15 s (bands at 315 k-points) to 47 s (bands at 1,416 k-points) on 16 vCPUs (AMD EPYC), summing to 6.2 min.", "BoltzTraP2, band interpolation and Boltzmann transport, 5 runs (8 atoms, 4 bands): from 6 s (56 irreducible k-points) to 36 s (2,100 irreducible k-points) on 4 vCPUs (AMD EPYC), summing to 67 s.", "BoltzTraP2, band interpolation and Boltzmann transport (8 atoms, 4 bands, 5,661 irreducible k-points): 3.6 min on 32 vCPUs (AMD EPYC).", "Together these used 3.7 vCPU-hours."]}}